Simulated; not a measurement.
{"material": "perovskite KTaO₃, stress-free", "wanted": "its permittivity, soft modes and gap, as a capacitor's dielectric", "series": ["perovskite ATaO₃, stress-free: A changes", "perovskite KMO₃, stress-free: M changes"], "method": "Plane-wave PAW DFT in VASP 6.6.1 (a patched build, r10), at 0 K and without spin, in a neutral periodic cell, K₄Ta₄O₁₂. It has a cutoff of 600 eV, mostly the GW potentials, a correction for Pulay stress, and 16 k-points, moved a quarter of a step off Γ. The learned potential PET-MAD searched for distortions from 34 shaken starts, and PBEsol relaxed its lowest minimum. Each functional relaxed the atoms and the lattice itself, and went on downhill wherever a vibration at Γ was unstable, alone or with a strain, whose stiffness was taken from the learned potential. So only distortions with this cell's period were tried. Force constants are by central differences: along all 57 directions in PBEsol, and along the soft and polar ones (15 in r²SCAN+rVV10 and 17 in the LDA) in the others, with PBEsol's between the rest. Optical permittivities and Born charges are by perturbation theory, which VASP doesn't have for meta-GGAs. So each permittivity that is labelled r²SCAN+rVV10 has that functional's structure and forces, but PBEsol's optical part and Born charges on that structure. For fields of 1 MV/cm, the atoms are relaxed at fixed strain under the field's forces on their zero-field Born charges, with the symmetry that the field leaves. Gaps are on a finer mesh through Γ. A hybrid's is for the r²SCAN+rVV10 structure, as PBEsol's gap there plus the hybrid's change from it on a coarse mesh. The dielectric-dependent hybrid is PBE0 with its share of exact exchange set to 1 over PBEsol's mean optical permittivity there. G₀W₀'s gap is likewise PBEsol's plus its change, from PBEsol's orbitals in the primitive cell, with full-frequency screening and the basis extrapolated from cutoffs of 250 and 400 eV.", "definitions": "Permittivities are relative and at fixed strain, for one domain with classical ions at 0 K, and have no part from moving walls, hopping defects or carriers. a, b and c are the conventional axes of the ideal perovskite structure, as this cell deforms them. Where it shears them, values along a, b and c are along the three perpendicular directions that lie nearest to them. A mean is a third of the trace. A numerical range is for every force constant being 0.1 eV/Å² stiffer or softer, and a permittivity is given as over a value where a direction that carries a dipole is too flat to resolve. The permittivity between two fields is the change in electric displacement over the change in field, each applied to the relaxed cell. An axis's soft mode is the lowest transverse vibration that gives at least a tenth of the ions' permittivity along it, or else the one that gives most. Where several give about a tenth, a slight change in the forces can change which that is. A negative frequency is an imaginary one. A polar distortion is one that allows a polarisation which the ions on their ideal sites wouldn't, and may be only a dopant's off-centring. Shifts are from the nearest ideal sites, less the anions' mean shift. Their polarisation has no part from the electrons, and includes that of the atoms that move around a dopant or vacancy, which isn't ferroelectricity. Space groups hold within 0.012 Å, and coordinations are Hoppe's effective ones. A cell's framework is the bonds of the cations on Ta's sites, up to 1.3 times each one's mean length. The cell counts as its phase while it keeps most of the ideal framework's bonds, gains few others, and keeps roughly its shape, so it may be tilted, distorted, or rebuilt around a dopant.", "known_errors": ["Against measurements, where the first method is judged by marks that were set beforehand. In these checks alone, a cell with any polar distortion counts as having a 1/ε of 0, since none of the measured crystals is ferroelectric.", "1/ε of titanates and KTaO₃ at room temperature, in r²SCAN+rVV10, PBEsol and the LDA: 5 values are off by a mean 46%, 61% and 32%, or with signs −43%, −61% and −12% (mark 20%). That misses. Scored again afterwards, with each polar cell's own permittivity: 5 values are off by a mean 36%, 42% and 32%, or with signs −33%, −41% and −12%.", "1/ε of rutile, titanates and BaZrO₃ under 50 K, in r²SCAN+rVV10, PBEsol and the LDA: 6 values are off by a mean 32%, 49% and 31%, or with signs −27%, −49% and −2.7% (mark 20%). That misses.", "1/ε between undoped oxides or their axes, in r²SCAN+rVV10, PBEsol and the LDA: 20 changes are off by 23%, 24% and 26% of their mean size (mark 50%); the sign is right in 20, 20 and 20 of 20 (mark 80%). That passes. Scored again afterwards, with each polar cell's own permittivity: 20 changes are off by 24%, 26% and 26% of their mean size; the sign is right in 20, 19 and 20 of 20.", "Whether a crystal, alloy or strained film is ferroelectric when cold, in r²SCAN+rVV10, PBEsol and the LDA: it's right in 17, 15 and 17 of 19 (mark 80%). That passes.", "SrTiO₃'s permittivity between ±1 MV/cm at room temperature, from a fit that is probably extrapolated, and which of two directions in rutile a field lowers more, in r²SCAN+rVV10, PBEsol and the LDA: 1 value is off by 39%, 54% and 17%, or with signs 39%, 54% and 17% (mark 30%); the sign is right in 1, 1 and 1 of 1 (mark 100%). That misses.", "Undoped oxides' soft modes at room temperature, in r²SCAN+rVV10, PBEsol and the LDA: 11 values are off by a mean 17%, 27% and 15%, or with signs −14%, −27% and −9% (mark 15%). That misses.", "Undoped oxides' lattice constants at room temperature, in r²SCAN+rVV10, PBEsol and the LDA: 12 values are off by a mean 0.2%, 0.3% and 1.2%, or with signs −0.2%, −0.3% and −1.2% (mark 0.5%). That passes.", "Undoped oxides' optical permittivity, which for the first method is PBEsol's on its structure, in r²SCAN+rVV10, PBEsol and the LDA: 7 values are off by a mean 15%, 16% and 15%, or with signs 15%, 16% and 15% (mark 10%). That misses.", "Undoped oxides' gaps, mostly optical ones, in HSE06, the dielectric-dependent hybrid, r²SCAN+rVV10, PBEsol and the LDA: 18 values are off by a mean 8%, 6%, 29%, 42% and 40%, or with signs −2.6%, 3.0%, −29%, −42% and −40% (mark 10%); 11 changes are off by 38%, 20%, 38%, 48% and 43% of their mean size (mark 50%); the sign is right in 10, 11, 10, 9 and 10 of 11 (mark 80%). That passes.", "A ferroelectric cell's permittivity is that of one frozen domain. So a dopant or strain that makes it more polar can lower it here, and yet raise it at room temperature, by bringing the Curie point nearer. No such permittivity has a check against measurements.", "A finer k-mesh moved a soft mode's force constant by up to 0.1 eV/Å² in rutile, anatase and SrTiO₃, which is about 3% of a permittivity of 100, and 30% of one of 1,000. Equivalent axes can differ by as much. Four cases were repeated whole on finer meshes, which moved their gaps by under 1%.", "In the first 63 repeats in Quantum ESPRESSO, with other potentials, PBEsol's 1/ε differed by a median 3%. Soft crystals differed more: KTaO₃'s permittivity was about 330 here and 2,500 there, and BaO's 109 and 75.", "The learned potential slightly favours polar forms. Of the first 135 cells that were searched again from another seed, two ended lower, by 1 and 4 meV per formula unit. "], "doubts": ["Some of these results are doubtful; see the notes after them."], "optical_permittivity_along_a_b_c": {"PBEsol on the r²SCAN+rVV10 structure": [5.46, 5.46, 5.46], "PBEsol": [5.47, 5.47, 5.47], "LDA": [5.48, 5.48, 5.48]}, "along b (the most polarisable axis in PBEsol)": {"static_permittivity's_numerical_range": {"r²SCAN+rVV10": [209, 242], "PBEsol": [298, 372], "LDA": [152, 170]}}, "its_share_of_the_ions'_permittivity": {"r²SCAN+rVV10": [0.96, 0.96, 0.96], "PBEsol": [0.97, 0.97, 0.97], "LDA": [0.94, 0.94, 0.94]}, "the_cell's_lowest_and_highest_optical_vibration_per_cm": {"PBEsol": [56, 920]}, "gap_eV": {"r²SCAN+rVV10": 2.62, "PBEsol": 2.12, "LDA": 2.1, "HSE06": 3.58, "dielectric-dependent hybrid": 3.76, "G₀W₀": 3.8}, "dielectric-dependent_hybrid's_share_of_exact_exchange": 0.183, "space_group": {"r²SCAN+rVV10": "Pm-3m", "PBEsol": "Pm-3m", "LDA": "Pm-3m"}, "a_b_c_A": {"r²SCAN+rVV10": [3.982, 3.982, 3.982], "PBEsol": [3.987, 3.987, 3.987], "LDA": [3.957, 3.957, 3.957]}, "angles_deg": {"r²SCAN+rVV10": [90.0, 90.0, 90.0], "PBEsol": [90.0, 90.0, 90.0], "LDA": [90.0, 90.0, 90.0]}, "volume_per_formula_unit_A3": {"r²SCAN+rVV10": 63.14, "PBEsol": 63.36, "LDA": 61.97}, "mean_polar_shift_of_Ta_along_a_b_c_A": {"r²SCAN+rVV10": [0.0, 0.0, 0.0], "PBEsol": [0.0, 0.0, 0.0], "LDA": [0.0, 0.0, 0.0]}, "mean_angle_at_the_anions_that_join_octahedra_deg": {"r²SCAN+rVV10": 180.0, "PBEsol": 180.0, "LDA": 180.0}, "what_explains_them_in_r²SCAN+rVV10": {"by_element": {"K": {"mean_bond_A": 2.816, "shortest_bond_A": 2.816, "coordination": 12.0, "largest_shift_A": 0.0, "mean_PBEsol_born_charge_along_a_b_c_e": [1.15, 1.15, 1.15]}, "Ta": {"mean_bond_A": 1.991, "shortest_bond_A": 1.991, "coordination": 6.0, "largest_shift_A": 0.0, "mean_PBEsol_born_charge_along_a_b_c_e": [8.75, 8.75, 8.75]}, "O": {"largest_shift_A": 0.0, "mean_PBEsol_born_charge_along_a_b_c_e": [-3.3, -3.3, -3.3]}}, "framework's_bonds": {"ideal": 24, "lost": 0, "new": 0}, "valence_edge": {"over_the_mean_potential_at_the_oxygen_cores_eV": 122.25, "elements'_shares": {"O": 1.0}}, "conduction_edge": {"over_the_mean_potential_at_the_oxygen_cores_eV": 124.87, "elements'_shares": {"Ta": 0.94}}}, "second_code": {"method": "PBEsol in Quantum ESPRESSO 7.5, with PseudoDojo's norm-conserving potentials at 100 Ry, on VASP's PBEsol structure and k-points. It has its own optical permittivity, Born charges and forces, with the ions free only along VASP's responses to fields. A negative inverse means that this structure is unstable there.", "1000_over_each_principal_static_permittivity": {"VASP": [3.0, 3.0, 3.0], "Quantum ESPRESSO": [0.4, 0.4, 0.4]}, "mean_optical_permittivity": {"VASP": 5.47, "Quantum ESPRESSO": 5.4}, "its_pressure_less_VASP's_GPa": -1.5}, "wholly_in_r²SCAN+rVV10": {"method": "The same structure and force constants, with r²SCAN+rVV10's own optical permittivity and Born charges, from finite fields on a k-mesh of their own. In tests in PBEsol, such meshes made the optical permittivity 2 to 3% too low.", "static_permittivity_along_a_b_c": [214, 214, 214], "optical_permittivity_along_a_b_c": [4.88, 4.88, 4.88]}, "r²SCAN+rVV10_structure": {"cell_A": [[3.982, 3.982, 0.0], [3.982, -3.982, 0.0], [0.0, 0.0, -7.964]], "fractional_positions": {"K": "0.0000 0.0000 0.5000; 0.0000 0.0000 0.0000; 0.5000 0.5000 0.5000; 0.5000 0.5000 0.0000", "Ta": "0.0000 0.5000 0.7500; 0.0000 0.5000 0.2500; 0.5000 0.0000 0.7500; 0.5000 0.0000 0.2500", "O": "0.0000 0.5000 0.5000; 0.0000 0.5000 0.0000; 0.2500 0.2500 0.7500; 0.5000 0.0000 0.5000; 0.2500 0.2500 0.2500; 0.5000 0.0000 0.0000; 0.2500 0.7500 0.7500; 0.2500 0.7500 0.2500; 0.7500 0.2500 0.7500; 0.7500 0.7500 0.7500; 0.7500 0.2500 0.2500; 0.7500 0.7500 0.2500"}}, "notes_on_the_results": {"doubts": ["The two codes differ by over 25% on a principal 1/ε, since a mode so soft depends on the potentials."]}, "run_times": ["a search with the learned potential PET-MAD, 4 runs (10 to 20 atoms): 32 to 94 s each on 16 vCPUs (AMD EPYC, Intel Xeon).", "PBEsol permittivity and Born charges by perturbation theory in Quantum ESPRESSO (20 atoms): 1,463 s on 16 vCPUs (AMD EPYC).", "PBEsol forces on displaced atoms in Quantum ESPRESSO, 3 runs (20 atoms): 311 to 466 s each on 16 vCPUs (AMD EPYC)."]}